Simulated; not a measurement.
{"formula": "KRuCl6", "space_group": "R-3", "property": "magnetic ordering temperature, exchange couplings and magnons", "method": {"name": "r²SCAN+rVV10 fit to collinear orders' energies, with a classical Monte Carlo", "program": "The DFT code and UppASD 6.0.2", "known_error": "On insulators in our tests, it came within a quarter of the measured ordering temperature for 8 of 17, and was mostly too high."}, "notes": ["The couplings are from the energies of collinear orders, with the relaxed crystal held. 14 runs were made, in cells of up to 32 atoms. The k-meshes have 24 to 60 points.", "The magnons are from linear spin-wave theory without anisotropy.", "The Curie–Weiss temperature is much rougher than an ordering temperature, and can have the wrong sign where couplings compete.", "A coupling's neighbours are the number of such pairs that an atom of its first site has, on average.", "With the same couplings, quantum spins S would have mean-field and Curie–Weiss temperatures (S + 1)/S times as large as these classical ones.", "The remaining notes are on the crystal's structure and ground state.", "Without a U, the gap in r²SCAN+rVV10 of a compound with moments on an open d shell can be several times too narrow.", "r²SCAN+rVV10 can choose the wrong magnetic order, or give one to a crystal that really has none."], "caution": "The crystal's structure or ground state is in some doubt; see the notes after the results.", "values": {"neel_temperature_K": 99, "mean_field_temperature_K": 139, "curie_weiss_temperature_K": -149, "model_keeps_the_order": true, "magnon_bandwidth_meV": 24, "fastest_magnon_speed_km_per_s": 14, "slowest_magnon_speed_km_per_s": 9.6, "mean_spins_with_what_they_induce_μB": {"Ru": 3.0}, "chief_couplings": [{"pair": "Ru–Ru", "distance_Å": 5.93, "neighbours": 6, "spins": "opposed", "J_meV": -6.2}, {"pair": "Ru–Ru", "distance_Å": 7.58, "neighbours": 6, "spins": "parallel", "J_meV": -0.2}]}, "structure": {"cell": {"a": 9.122, "c": 8.176}, "sites": [["K", "3a", 0, 0, 0], ["Ru", "3b", 0, 0, 0.5], ["Cl", "18f", 0.0533, 0.2264, 0.6643]], "relaxed_in": "r²SCAN+rVV10", "starting_structure": "a calculated one, made by putting other elements into a structure from the Materials Project or the Crystallography Open Database and relaxing it with the learned potential PET-OMat"}, "ground_state": {"method": "r²SCAN+rVV10", "program": "dft", "energy_above_hull_meV_per_atom": 1, "magnetic_order": "antiferromagnetic"}, "notes_on_the_results": {"notes": ["They are fitted to E = −Σ J e·e over pairs of unit vectors, so a positive J favours parallel spins. There are 4 couplings, out to 9.1 Å, which take in those of longer bonds. Of the couplings, 2 are too small to tell from none, and taken as none. The fit misses the energies by 0.26 meV per spin, where those energies span 37 meV per spin.", "All of one atom's couplings add up to: Ru +36.0 meV. In such a sum each counts as positive where it favours this order. In the model, parallel spins lie 37 meV per spin above this order, with the structure held.", "In the model this order is stable against every small turn, so no spiral, canting or other order lies lower.", "The remaining notes are on the crystal's structure and ground state.", "The ground state leaves out spin–orbit coupling, which is strong on Ru, and can change or remove the moments, and with them the order and any gap."]}, "run_times": {"this_property": ["r²SCAN+rVV10 single point, 14 runs (spin-polarised): from 9 s (16 atoms, 50 k-points) to 78 s (32 atoms, 36 k-points) on 16 vCPUs (Intel Xeon), summing to 7.2 min.", "UppASD, classical Heisenberg Monte Carlo temperature scan with the model's ground state and spin waves (2 spins and 12 couplings per cell, supercells of some thousands of spins): 22 s on 16 vCPUs (AMD EPYC).", "Together these used 2.0 vCPU-hours."]}}